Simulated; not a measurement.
{"material": "amorphous Ti₀.₆Hf₀.₄O₂ on Si", "family": "amorphous insulators on silicon, germanium and other cubic channels", "design": {"channel": "Si", "host": "Ti", "guest": "Hf", "share": 0.4, "nitrogen": 0}, "what": "one cell of amorphous Ti₀.₆Hf₀.₄O₂", "formula": "Hf14Ti21O70", "method": "Quenched from the melt with the learned potential PET-MAD, which also gave the vibrations, and relaxed with its cell in r²SCAN (our DFT code). The gap with vibrations is from one snapshot, so its difference from the gap at rest is noisy. A gap is at Γ. It passes over one filled level for every 20 anions, and up to as many empty ones that are spread over fewer than ten atoms. The optical permittivity is from r²SCAN in VASP.", "check_against_measurements": {"summary": "This method failed its check, against internal photoemission from one group on 12 channels and photoemission from seven groups on silicon. Between channels, a change in the insulator's conduction edge over the channel's valence edge was 0.68 eV off (root mean square), where 0.5 was allowed and predicting no change gives 0.70. A change of insulator was 0.69 eV off for electrons, against 0.64, and 0.87 for holes, against 0.92. Without silica, both were about twice as far off as predicting no change. Against internal photoemission, the conduction edges of insulators other than silica lay 0.5 eV too low on silicon, on average, and 0.5 eV too high on germanium. Barriers for holes were 0.7 eV too high on average, and Al₂O₃'s and HfO₂'s on silicon 0.9 to 2.3 eV too high. Nine of the alloy channels weren't compared, SiGe among them. The channel's gap, which the barrier for electrons subtracts, is unchecked, as are the density, the permittivity and the bonds.", "properties": {}}, "caveats": ["By our own rule, a cell is partly crystallised if its cations' strongest Bragg peak is over half a perfect crystal's. Glassy ones have 0.15 to 0.4 of it, and some lie between.", "The hybrid's gaps of these glasses can miss those of real films by about 2 eV either way. Silica's is 9.9 eV against a measured 8.9 (Afanas'ev and Stesmans, 2000)."], "quench_ps": 13.8, "partly_crystallised": false, "density_g_cm3": 5.847, "optical_permittivity_zz": 4.7, "gap_ev": {"r2scan": 3.479, "hse06": 4.631, "dielectric_dependent_pbe0": 5.039, "dielectric_dependent_pbe0_with_vibrations": 4.925}, "cations": {"Hf": {"anions_around": 6.357, "median_bond_angstrom": 2.101}, "Ti": {"anions_around": 5.571, "median_bond_angstrom": 1.928}}, "largest_force_left_ev_angstrom": 0.068, "structure_from_learned_potential": {"lattice_angstrom": [[11.067, 0.0, 0.0], [0.0, 11.067, 0.0], [0.0, 0.0, 11.067]], "sites_fractional": [["O", 0.5473, 0.3661, 0.449], ["O", 0.5068, 0.2531, 0.6718], ["O", 0.018, 0.1128, 0.5719], ["O", 0.9402, 0.126, 0.052], ["O", 0.5433, 0.8996, 0.3286], ["O", 0.769, 0.3279, 0.8533], ["O", 0.0706, 0.3231, 0.8437], ["Ti", 0.4675, 0.5787, 0.7619], ["Ti", 0.6394, 0.7429, 0.9697], ["O", 0.2419, 0.187, 0.1504], ["Ti", 0.7009, 0.6028, 0.5994], ["O", 0.3882, 0.9839, 0.6398], ["O", 0.6621, 0.5173, 0.0268], ["Ti", 0.7372, 0.5133, 0.8725], ["Ti", 0.077, 0.0283, 0.4293], ["O", 0.0389, 0.5307, 0.4671], ["Hf", 0.9708, 0.6533, 0.9942], ["O", 0.0461, 0.9865, 0.2613], ["O", 0.1618, 0.5012, 0.0123], ["O", 0.3896, 0.7019, 0.6874], ["Hf", 0.8258, 0.0991, 0.6387], ["Hf", 0.2936, 0.1074, 0.9744], ["Ti", 0.5231, 0.092, 0.6838], ["O", 0.8196, 0.5299, 0.7143], ["O", 0.3837, 0.7825, 0.4334], ["O", 0.2032, 0.3739, 0.2914], ["Ti", 0.8314, 0.8482, 0.4768], ["O", 0.4821, 0.7119, 0.0323], ["O", 0.4237, 0.0287, 0.0728], ["O", 0.1172, 0.7319, 0.2935], ["Hf", 0.4968, 0.7733, 0.2138], ["O", 0.8588, 0.9156, 0.6657], ["O", 0.362, 0.5107, 0.455], ["O", 0.8835, 0.7164, 0.3726], ["Ti", 0.5623, 0.0443, 0.9969], ["O", 0.1432, 0.7255, 0.026], ["Hf", 0.4664, 0.4675, 0.3057], ["O", 0.6779, 0.7639, 0.141], ["O", 0.447, 0.2986, 0.2234], ["Hf", 0.6219, 0.2545, 0.1689], ["O", 0.7074, 0.7589, 0.543], ["O", 0.0106, 0.8778, 0.4751], ["O", 0.9492, 0.6889, 0.6007], ["Ti", 0.0531, 0.7008, 0.4348], ["Ti", 0.9875, 0.8178, 0.702], ["Hf", 0.4163, 0.9579, 0.4574], ["Hf", 0.3061, 0.2002, 0.3272], ["O", 0.8908, 0.3567, 0.3548], ["O", 0.4623, 0.0977, 0.8511], ["O", 0.7784, 0.895, 0.311], ["Ti", 0.2138, 0.3692, 0.1178], ["O", 0.5316, 0.6295, 0.2981], ["Ti", 0.8318, 0.7641, 0.217], ["Ti", 0.3398, 0.6635, 0.5325], ["O", 0.5458, 0.5418, 0.6109], ["O", 0.0413, 0.348, 0.6008], ["O", 0.2041, 0.1331, 0.7785], ["O", 0.6139, 0.6502, 0.8153], ["O", 0.677, 0.1122, 0.752], ["O", 0.2886, 0.9351, 0.891], ["O", 0.9495, 0.8097, 0.1106], ["O", 0.0562, 0.309, 0.1025], ["Ti", 0.6144, 0.276, 0.8295], ["Hf", 0.3051, 0.6415, 0.0485], ["O", 0.5903, 0.2227, 0.9869], ["O", 0.3156, 0.7932, 0.1707], ["O", 0.9885, 0.7569, 0.8472], ["O", 0.151, 0.0138, 0.0572], ["O", 0.5737, 0.4316, 0.8261], ["O", 0.7524, 0.511, 0.4826], ["Hf", 0.9238, 0.2824, 0.9589], ["Ti", 0.9833, 0.5209, 0.6397], ["O", 0.343, 0.5098, 0.1627], ["O", 0.1303, 0.8972, 0.6858], ["O", 0.4519, 0.1002, 0.347], ["O", 0.5773, 0.0338, 0.5303], ["O", 0.6417, 0.0703, 0.155], ["O", 0.2865, 0.3029, 0.9614], ["Ti", 0.0639, 0.1273, 0.1549], ["O", 0.0915, 0.1834, 0.3432], ["O", 0.6548, 0.4283, 0.249], ["Ti", 0.256, 0.9741, 0.7447], ["O", 0.7763, 0.2602, 0.5625], ["Ti", 0.7733, 0.4734, 0.1359], ["O", 0.8777, 0.6006, 0.1643], ["O", 0.7937, 0.6811, 0.9362], ["O", 0.7912, 0.3118, 0.0995], ["O", 0.8948, 0.479, 0.9647], ["O", 0.9292, 0.1597, 0.7866], ["Ti", 0.4235, 0.3746, 0.5614], ["Hf", 0.0558, 0.3565, 0.4111], ["Ti", 0.0651, 0.2115, 0.712], ["Hf", 0.1354, 0.8516, 0.1567], ["O", 0.1854, 0.6975, 0.539], ["Hf", 0.223, 0.4369, 0.844], ["O", 0.3498, 0.5683, 0.8892], ["O", 0.243, 0.0251, 0.4237], ["O", 0.8051, 0.0246, 0.4724], ["O", 0.6955, 0.2117, 0.331], ["O", 0.3112, 0.2761, 0.4946], ["Hf", 0.6618, 0.036, 0.3505], ["O", 0.3463, 0.4414, 0.7029], ["Ti", 0.7394, 0.3474, 0.4327], ["O", 0.6263, 0.9028, 0.9381], ["O", 0.093, 0.5398, 0.7503]]}, "structure_after_r2scan": {"lattice_angstrom": [[10.9, 0.442, 0.097], [0.442, 11.204, 0.122], [0.097, 0.122, 10.774]], "sites_fractional": [["O", 0.5386, 0.3755, 0.4551], ["O", 0.4932, 0.2569, 0.6832], ["O", 0.0185, 0.1115, 0.5739], ["O", 0.9302, 0.1253, 0.0673], ["O", 0.5464, 0.8884, 0.335], ["O", 0.7732, 0.3301, 0.8465], ["O", 0.0711, 0.32, 0.8418], ["Ti", 0.4679, 0.5853, 0.7816], ["Ti", 0.6563, 0.7469, 0.9527], ["O", 0.2505, 0.1721, 0.1499], ["Ti", 0.6825, 0.621, 0.5987], ["O", 0.3992, 0.9761, 0.6588], ["O", 0.6619, 0.5391, 0.0191], ["Ti", 0.7469, 0.5118, 0.8642], ["Ti", 0.083, 0.0232, 0.4347], ["O", 0.0428, 0.5278, 0.4615], ["Hf", 0.9891, 0.6378, 0.9862], ["O", 0.0516, 0.9817, 0.267], ["O", 0.1314, 0.4893, 0.0078], ["O", 0.3582, 0.7209, 0.7253], ["Hf", 0.8372, 0.0967, 0.6442], ["Hf", 0.2939, 0.0906, 0.964], ["Ti", 0.5204, 0.0933, 0.6928], ["O", 0.8147, 0.528, 0.6988], ["O", 0.379, 0.7837, 0.4695], ["O", 0.193, 0.3639, 0.2899], ["Ti", 0.8389, 0.8482, 0.4841], ["O", 0.4879, 0.7336, 0.9958], ["O", 0.4512, 0.9913, 0.0788], ["O", 0.1335, 0.73, 0.2937], ["Hf", 0.495, 0.819, 0.1797], ["O", 0.8721, 0.915, 0.6713], ["O", 0.348, 0.52, 0.4489], ["O", 0.8934, 0.7159, 0.3715], ["Ti", 0.58, 0.0429, 0.9945], ["O", 0.1598, 0.7069, 0.0329], ["Hf", 0.4511, 0.4787, 0.294], ["O", 0.6799, 0.7656, 0.1318], ["O", 0.4447, 0.3018, 0.2335], ["Hf", 0.6226, 0.2609, 0.1678], ["O", 0.7034, 0.7728, 0.5439], ["O", 0.0201, 0.8723, 0.4793], ["O", 0.9422, 0.6938, 0.5981], ["Ti", 0.0622, 0.6946, 0.4339], ["Ti", 0.0139, 0.8134, 0.6936], ["Hf", 0.4232, 0.9532, 0.4696], ["Hf", 0.3073, 0.1977, 0.3267], ["O", 0.8762, 0.3703, 0.3516], ["O", 0.4629, 0.0877, 0.8641], ["O", 0.7821, 0.8956, 0.3093], ["Ti", 0.2063, 0.3629, 0.1115], ["O", 0.4654, 0.6453, 0.2251], ["Ti", 0.8352, 0.7626, 0.2136], ["Ti", 0.3383, 0.6566, 0.553], ["O", 0.5143, 0.5878, 0.6078], ["O", 0.036, 0.3479, 0.6012], ["O", 0.2125, 0.1307, 0.7937], ["O", 0.6212, 0.6555, 0.7965], ["O", 0.6773, 0.1172, 0.7585], ["O", 0.3029, 0.9166, 0.9041], ["O", 0.9504, 0.8017, 0.1004], ["O", 0.0512, 0.2972, 0.1032], ["Ti", 0.621, 0.2818, 0.8222], ["Hf", 0.3351, 0.6477, 0.0667], ["O", 0.5883, 0.2284, 0.9801], ["O", 0.3118, 0.8189, 0.1602], ["O", 0.0153, 0.7576, 0.8452], ["O", 0.1463, 0.0135, 0.0511], ["O", 0.5753, 0.4426, 0.8127], ["O", 0.7203, 0.5213, 0.4786], ["Hf", 0.9253, 0.2758, 0.9589], ["Ti", 0.9801, 0.5223, 0.6354], ["O", 0.3233, 0.4914, 0.1536], ["O", 0.1455, 0.9084, 0.6889], ["O", 0.4609, 0.0957, 0.3504], ["O", 0.577, 0.0373, 0.5389], ["O", 0.6491, 0.0778, 0.1551], ["O", 0.2869, 0.3011, 0.9616], ["Ti", 0.0624, 0.1256, 0.1606], ["O", 0.083, 0.179, 0.3452], ["O", 0.6382, 0.4389, 0.2428], ["Ti", 0.2954, 0.8801, 0.7505], ["O", 0.7698, 0.2633, 0.569], ["Ti", 0.7712, 0.4801, 0.134], ["O", 0.8809, 0.5964, 0.1579], ["O", 0.8103, 0.6749, 0.9122], ["O", 0.7845, 0.3193, 0.0975], ["O", 0.8905, 0.4704, 0.9641], ["O", 0.938, 0.153, 0.7973], ["Ti", 0.4065, 0.3746, 0.5613], ["Hf", 0.0439, 0.3534, 0.4103], ["Ti", 0.0776, 0.2019, 0.7213], ["Hf", 0.129, 0.8509, 0.145], ["O", 0.1746, 0.6904, 0.5676], ["Hf", 0.2179, 0.4371, 0.8458], ["O", 0.3501, 0.5539, 0.906], ["O", 0.2518, 0.0275, 0.4273], ["O", 0.8059, 0.0239, 0.4759], ["O", 0.693, 0.2138, 0.3352], ["O", 0.3027, 0.2768, 0.5002], ["Hf", 0.6594, 0.0387, 0.3515], ["O", 0.3375, 0.4676, 0.6955], ["Ti", 0.725, 0.3526, 0.4368], ["O", 0.6565, 0.9085, 0.927], ["O", 0.0744, 0.5394, 0.7633]]}, "run_times": ["r²SCAN and HSE06 on the channel's crystal in our DFT code (8 atoms): 26 s on 16 vCPUs (Intel Xeon).", "melt, quench and vibrations of the glass with PET-MAD, 6 runs (105 atoms): 894 to 1,101 s each on 4 vCPUs (Intel Xeon).", "r²SCAN relaxation of the glass in our DFT code, 6 runs (105 atoms): 194 to 494 s each on 16 vCPUs (AMD EPYC).", "levels of the glass in our DFT code, once with HSE06 and twice with dielectric-dependent PBE0, 6 runs (105 atoms): 345 to 821 s each on 16 vCPUs (AMD EPYC, Intel Xeon).", "melt and quench of the insulator on the channel with PET-MAD, 10 runs (218 atoms): 534 to 1,273 s each on 16 vCPUs (AMD EPYC, Intel Xeon).", "r²SCAN relaxation of the stack in our DFT code, 10 runs (218 atoms): 146 to 523 s each on 16 vCPUs (AMD EPYC, Intel Xeon)."]}